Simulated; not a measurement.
{"formula": "AlMo4S8", "space_group": "F-43m", "property": "quasiparticle band gap", "method": {"name": "G₀W₀ from r²SCAN, without phonons or spin–orbit coupling, but for the values that name the coupling", "program": "VASP 6.6.1", "known_error": "We have no test on such magnets, and in our tests on 16 magnetic insulators of 3d metals, G₀W₀ from r²SCAN missed the measured gap, mostly an optical one, by 0.35 eV on average and by 1.1 at worst, and was usually too narrow."}, "notes": ["The least direct gap is taken within one spin.", "VASP gives the quasiparticle levels, in the ground state's magnetic order, and our own scripts extrapolate them in k-points and basis and interpolate them between k-points.", "Coordinates of k are in the reciprocal axes of the conventional cell.", "The remaining notes are on the crystal's structure and ground state.", "r²SCAN can choose the wrong magnetic order, or give one to a crystal that really has none."], "caution": "The crystal's structure or ground state is in some doubt; see the notes after the results.", "values": {"band_gap_eV": 0.75, "gap_type": "indirect", "valence_top_at": "X", "conduction_bottom_at": "Γ", "least_direct_gap_eV": 0.86, "least_direct_gap_at": "near k = (0.8, 0.5, 0.2)", "numerical_error_eV": 0.07, "band_gap_with_spin_orbit_eV": 0.72, "band_gap_in_r²SCAN_eV": 0.32, "distance_between_the_two_spins'_valence_tops_eV": 0.0, "distance_between_the_two_spins'_conduction_bottoms_eV": 1.11, "quasiparticle_weight_at_valence_top": 0.73, "quasiparticle_weight_at_conduction_bottom": 0.74}, "structure": {"cell": {"a": 9.787}, "sites": [["Al", "4a", 0, 0, 0], ["Mo", "16e", 0.3984, 0.3984, 0.3984], ["S", "16e", 0.134, 0.134, 0.134], ["S", "16e", 0.6332, 0.6332, 0.6332]], "relaxed_in": "r²SCAN", "starting_structure": "a measured one from the Crystallography Open Database"}, "ground_state": {"method": "r²SCAN", "program": "our DFT code", "energy_above_hull_meV_per_atom": 0, "band_gap_eV": 0.32, "magnetic_order": "ferromagnetic", "kind_of_order_is_decided_in_this_method": false}, "notes_on_the_results": {"notes": ["Both edges belong to the minority spin.", "The two spins' valence tops are level, and the conduction bottom of the minority spin lies 1.11 eV below the other spin's. So either spin may have the valence top, whichever is named here. The two bottoms lie 1.05 eV apart in r²SCAN.", "By their charge within the atoms' spheres, the states at the top are 60% Mo d and 13% S p, and those at the bottom 60% Mo d. Those at the other spin's bottom are 60% Mo d. In these runs r²SCAN's own gap is 0.32 eV. The electrons' permittivity ε∞, in the RPA on r²SCAN's orbitals, is 9.6 on the finest mesh. The quasiparticles' weights Z are 0.73 at the top and 0.74 at the bottom.", "Convergence: meshes of 4 and 8 k-points, with the screening and the empty bands cut off at 100 eV, put the two edge states 0.72 eV apart. Extrapolating the mesh changes that by +0.01 eV, and extrapolating the basis by +0.03 eV. These steps are numerical, and only their sum is G₀W₀'s gap. The basis's effect was found on a coarse mesh, with cutoffs of up to 350 eV, and carried to these states by a fit on their orbitals. The gap's numerical error is about ±0.07 eV, mostly from the k-mesh. The error of the conduction bottoms' distance is about ±0.06 eV.", "With spin–orbit coupling and the spins along c, the gap is 0.72 eV and the two spins' conduction bottoms lie 1.11 eV apart. The shifts are those of like states in self-consistent r²SCAN, at the edges' k-points and others near them in energy. That run starts from the collinear filling of the orbitals, and tries no other.", "The remaining notes are on the crystal's structure and ground state.", "The magnetic order is undecided, since the lowest states are too close to rank with confidence.", "A distortion to a lower symmetry strains the crystal by up to 1.2% and shifts atoms by up to 0.05 Å, which is averaged out in the structure that is given."]}, "run_times": {"this_property": ["VASP, G₀W₀@r²SCAN quasiparticle energies with their ground state, 3 runs (13 atoms, 592 bands, 100 eV screening cutoff, spin-polarised): from 2.3 min (1 k-point) to 10 min (2×2×2 k-mesh) on 16 vCPUs, summing to 16 min.", "VASP, G₀W₀@r²SCAN quasiparticle energies with their ground state, 2 runs (13 atoms, 1 k-point, spin-polarised): 15 min (2,272 bands, 260 eV screening cutoff) and 23 min (3,552 bands, 350 eV screening cutoff) on 32 vCPUs.", "VASP, r²SCAN band energies with and without spin–orbit coupling, including their ground state (13 atoms, 1 k-point, spin-polarised): 3.9 min on 16 vCPUs (AMD EPYC).", "Together these used 26 vCPU-hours."]}}